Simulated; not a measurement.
{"formula": "Ca5Au2", "space_group": "C2/c", "property": "vacancy", "of": {"defect": "Ca vacancy", "site": ["Ca", "8f", 0.2178, 0.0799, 0.3162], "charge": 0}, "method": {"name": "r²SCAN supercell, relaxed in a fixed cell", "program": "dft", "known_error": "In 25 pure metals the vacancy's energy was 0.3 eV from the measured one on average and up to 1.1 eV off; no alloy or metallic compound was checked, and of magnetic compounds only two oxides, whose O vacancies were 0.3 and 0.9 eV too high."}, "notes": ["It is in a supercell of 56 atoms that repeats every 10.4 Å.", "Its cell was run without spin, so no moment was looked for.", "In the compound the chemical potential of Ca is at most its element's, and wherever it is lower, the vacancy costs less by as much.", "An element's sites are numbered in the order in which the structure lists them.", "The values leave out spin–orbit coupling."], "values": {"formation_energy_with_its_atom_put_in_its_element_eV": 1.43, "the_same_with_no_atom_moved_eV": 1.69, "element_as": "fcc Ca (space group Fm-3m)", "change_of_net_moment_muB": null}, "structure": {"cell": {"a": 16.781, "b": 6.917, "c": 7.717, "beta": 97.73}, "sites": [["Ca", "4e", 0, 0.0744, 0.25], ["Ca", "8f", 0.0911, 0.3945, 0.921], ["Ca", "8f", 0.2178, 0.0799, 0.3162], ["Au", "8f", 0.1107, 0.2087, 0.5817]], "relaxed_in": "r²SCAN", "starting_structure": "a measured one from the Crystallography Open Database"}, "ground_state": {"method": "r²SCAN", "program": "dft", "energy_above_hull_meV_per_atom": 0, "magnetic_order": "none"}, "notes_on_the_results": {"notes": ["Of the sites that DFT relaxed, the cheapest is Ca3.", "Relaxing moves the nearest atoms: 3 Au by 0.05 to 0.32 Å outwards; 1 Ca by 0.28 Å inwards.", "A learned potential (PET-OMat) gave DFT its first guesses, and found no other low minimum by pushing the atoms around this vacancy. From the undistorted crystal, DFT reached the same energy. Also relaxed: Ca2, 0.01 eV higher (its largest move is Ca's 0.23 Å); Ca1, 0.16 eV higher (its largest move is Ca's 0.23 Å). Part of that comparison is only on the relaxation's coarser k-points."]}, "run_times": {"this_property": ["The learned potential PET-OMat, relaxations of a supercell with a vacancy (55 atoms, 3 defect positions): 55 s on 16 vCPUs (AMD EPYC).", "r²SCAN relaxation in a fixed cell, 5 runs (12 k-points, 4 steps): from 59 s to 78 s (both of those: 55 atoms) on 16 vCPUs (AMD EPYC), summing to 5.9 min.", "r²SCAN single point, 6 runs: from 23 s (14 atoms, 384 k-points) to 4.0 min (55 atoms, 96 k-points) on 16 vCPUs (AMD EPYC), summing to 10 min.", "r²SCAN single point (14 atoms, 48 k-points): 34 s on 4 vCPUs (AMD EPYC).", "Together these used 4.6 vCPU-hours.", "Its runs, timed or not, include those on the perfect crystal, but not any shared ones behind its element's energy."]}}